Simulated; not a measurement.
{"film": "amorphous In–Sn–Zn oxide (In:Sn:Zn = 3:1:2)", "defect": "one added H", "series": "Added H atoms in amorphous In–Sn–Zn oxide (In:Sn:Zn = 3:1:2), from site to site", "method": "Plane-wave PAW DFT in our DFT code, at the one k-point (¼, ¼, ¼) and at the film's own fixed lattice. r²SCAN found the structures, with the middle of a smooth cutoff at 330 eV in the searches and then at 540 eV. HSE06, DD-PBE0 and HISS are single points at those structures, at 510 eV. DD-PBE0 has 1/ε∞ = 0.251 of exact exchange, by the film's calculated ε∞, and HISS is a double range-separated hybrid. An even number of electrons was relaxed without spin, and then tested for a lower magnetic state in r²SCAN, but in the hybrids only at saddles with a narrow gap. \"HSE06, relaxed\" is no single point, but has each structure converged again in HSE06. At each charge DFT relaxed starting structures about the site, and for a full shell that stayed there a learned potential proposed more. The lowest form at the site was taken, which needn't be the lowest in the cell. Where hops were searched, it then settled, step by step, into any lower minimum that it reaches with its electrons kept, either over less than 0.2 eV or, if that minimum is no hop away, by a way no higher than its lowest hop. Values are for the settled form unless they say otherwise. H was searched throughout one sphere, of radius 3.5 Å about an O, so its forms lie at different places. At +1 it's a hydroxyl. At −1 it was searched as H⁻ on metal, and separately as a hydroxyl beside two electrons that metals trap within 4.2 Å of the H, and a level takes the lower of those in each method unless it says otherwise. That second search mostly began by drawing two metals together as the O between them made way, or by making room for a lone pair on any Sn, Sb or Ge. It had no learned potential, hops or settling, so how fast its form arises is unknown, and charge 0 wasn't started from it. A hop moves an O or H by over 1.5 Å to another site, or changes what an H is bonded to. It keeps any trapped electrons at every minimum and saddle on its way, and in r²SCAN has a barrier back of at least 0.15 eV. Its barrier is r²SCAN's highest saddle over the start, with no zero-point energy or correction for images. Where it has several, those within 0.1 eV of that one were tested too, and some lower ones, as where its prefactor is large. Its rate adds the waiting time over any of them that lengthens the wait by a quarter or more in some method. An untested one may still be the slowest. A rate is along that one way, and counts no time in any minimum but the start. A hop's end may fall further. A single hop may be undone, so these aren't the activation energies of diffusion. Climbing-image nudged elastic bands (NEBs) ran towards the likeliest neighbouring minima. A saddle was sought at each hump, and any that converged was relaxed down both sides, until saddles, or NEBs with no hump, joined the two ends, or a few rounds had run. The lowest hops found are given, with each sort of end in turn. Rates are from harmonic transition-state theory with quantum modes and no thermal expansion, times Skodje and Truhlar's tunnelling factor for a parabolic barrier. A prefactor is one saddle's rate divided by exp(−barrier/kT), so it includes the zero-point energy, which the barrier leaves out. Every method's rate has r²SCAN's prefactor, in which any other mode within 15 cm⁻¹ of zero counts as 15. The modes are the whole cell's, at the lower cutoff. Structures and charges are r²SCAN's. A metal counts as bonded to O and to H within 2.65 and 2.45 Å for In, 2.6 and 2.35 Å for Sn and 2.5 and 2.25 Å for Zn. A bond to O is broken or made if it passes that by 0.15 Å on both sides. Coordinates are in Å from the O, the vacant site, the H or the middle of two H.", "film's_making": "The film is modelled by 6 cubic and periodic cells of 145 atoms, with no surface and no hydrogen of their own. They're fully oxidised (In at +3, Sn at +4, Zn at +2), so no cation dopes them, and they have no carriers. A learned potential cooled each from a melt, at 30 K/ps from 1,900 to 700 K, at no pressure. Its cations began mixed at random, and cells so small can't show whether they would separate. r²SCAN relaxed the cells to zero pressure, though a cube keeps a shear stress, mostly of 1 to 2 GPa, and aged them: it put a vacancy (neutral, and +2) or a proton at each O, or a hydride beside each metal atom, relaxed, undid that and relaxed again, and kept forms that were over 0.04 eV lower with no O–O or metal–metal bond. A wider search can still find lower ones. A sputtered or ALD film isn't made so, and its structure may differ.", "known_errors": "A random sample of defects was repeated, across some tens of amorphous oxides of In or Sn with various other cations. At the same structures, 55 r²SCAN barriers differed in VASP by 0.04 eV (root mean square; 5% of their mean). Against the RPA at the same structures, 227 barriers differed by 14% of their mean in r²SCAN, 8% in HSE06, 7% in DD-PBE0 and 18% in HISS (root mean squares). On average r²SCAN's were 7% lower, and HISS's 7% higher. The following tests are of the same methods in amorphous In–Ga–Zn oxides, and not in this film. At 34 sites r²SCAN's search was repeated with twice the effort and another seed. Of their 50 lowest barriers, 37 stayed within 0.05 eV. The rest moved by a median of 24%, and three several-fold, mostly as the defect began in another form. At the full cutoff and with opposite finite differences, 12 hops' r²SCAN prefactors moved by 0.08 of a decade (root mean square; 20%), but the harmonic approximation itself wasn't tested. Converged again in cells eight times as large, in r²SCAN at the lower cutoff, 61 barriers moved by 0.10 eV (root mean square; 12% of their mean), and most where the defect rearranges the film widely. Nine more had saddles whose filled level lay over r²SCAN's conduction edge or within 0.3 eV of it, and at least four of those ionised. Even with their electrons kept at the defect, the nine fell by 25% on average (17% in HSE06 at those structures), and two by over 75%. ", "lab_check": "Nothing that this method gives for defects in this film has been checked against measurements. Against six measured amorphous oxides with Sn or Mg, HSE06's gaps were on average 31% too narrow, and HISS's and DD-PBE0's 12 and 15% off (root mean squares). What follows is of the same method in oxides of In, Ga and Zn alone. We found no measurement of single hops in a film, or of H⁻'s, so only H⁺'s long-range diffusion was tested. For H⁺ in crystalline In₂O₃, HSE06's diffusivity at 450 °C was 6 times the measured one, within our bar of 30 times, but its activation energy was 44% (0.21 eV) too high, which misses our bar of 25%. In amorphous InGaZnO₄, HSE06's diffusivity (a geometric mean of eight cells) was off from four measured ones by a factor of 12 (from the logarithms' root mean square), within the bar of 30, being about 12 times too low at 100 °C and 19 times too high at 400. Its activation energy was 54% (0.44 eV) over the slope through those four, which misses the bar of 25%, and the other methods' were 46 to 68% over. The search was widened after the first comparison, in which HSE06 had a factor of 14 and 61%. The four are from one study, by way of a later paper's figure, of films rich in H whose ratio we took to be 1:1:1, and don't lie on one line: deuterium's slope up to 200 °C is 0.89 eV, and H's from 300 °C is 1.29. In crystalline ZnO, where we set no bar as measured slopes disagree, HSE06's diffusivity at 300 °C was about 85 times two measured ones, which traps may lower. Models of films' anneals and transistors' drift that were built on like calculations have missed their tests against measurements.", "cell": {"atoms": "In30 Sn10 Zn20 O85", "side_Å": 12.28, "film's_density_g/cm³": 6.55}, "site": "cell 3, site 96, an O that was chosen at random, apart from its cell's others", "charges": [{"charge": "+1", "start": {"hydrogen_is": "a hydroxyl", "hydrogen": [{"nearest_O_Å": 0.993, "next_O_Å": 1.68, "between_those_O_Å": 2.67, "nearest_O's_metals": "In at 2.13 Å (5 O), Sn at 2.17 Å (6 O), Zn at 2.43 Å (5 O)", "Bader_charge_e": 0.61}]}, "search": "15 relaxations at neighbouring places, 20 NEBs and 30 saddles", "hops": [{"hop": "the proton moves to another O", "saddles_on_the_way": 1, "H_moves_Å": [2.47], "film's_change": {"furthest_move": "O by 0.87 Å", "move_over_0.5_Å": "1 O", "bonds_made": "1 In–O"}, "saddle": {"its_unstable_mode_moves_most": "H", "hydrogen": [{"nearest_O_Å": 0.985, "next_O_Å": 1.73, "between_those_O_Å": 2.68, "nearest_O's_metals": "In at 2.11 Å (5 O), Sn at 2.12 Å (6 O)", "Bader_charge_e": 0.56}], "atoms_within_3.5_Å_of_the_moving_H_xyz": "H 0.00 0.00 0.00; O -0.27 0.89 -0.33; O -0.12 -1.60 0.65; In 1.29 -1.49 -1.03; In -0.94 1.20 1.64; O -0.52 -1.11 -2.08; Sn -1.96 0.22 -1.44; O 2.55 0.17 -0.67; O 1.11 1.77 1.89; O -2.80 0.61 0.52; Zn 2.73 0.83 1.16; Zn -0.18 -1.66 2.66; O -1.56 -0.23 3.05", "imaginary_wavenumber_cm⁻¹": 161}, "end": {"hydrogen_is": "a hydroxyl", "hydrogen": [{"nearest_O_Å": 0.999, "next_O_Å": 1.58, "between_those_O_Å": 2.53, "nearest_O's_metals": "Zn at 2.11 Å (4 O), In at 2.12 Å (6 O), In at 2.40 Å (6 O)", "Bader_charge_e": 0.59}]}, "end_over_the_start_eV": {"r²SCAN": 0.5, "HSE06": 0.51, "DD-PBE0": 0.51, "HISS": 0.55, "HSE06, relaxed": 0.5}, "barrier_eV": {"r²SCAN": 0.69, "HSE06": 0.68, "DD-PBE0": 0.68, "HISS": 0.72, "HSE06, relaxed": 0.68}, "barrier's_range_across_methods": {"eV": 0.04, "percent_of_their_mean": 5}, "zero-point_change_eV": 0.01, "rates": {"100 °C": {"prefactor_THz": 4.0, "log10_of_the_rate_per_second": {"r²SCAN": 3.3, "HSE06": 3.4, "DD-PBE0": 3.4, "HISS": 2.9, "HSE06, relaxed": 3.4}, "range_in_decades": 0.5, "H's_rate_over_D's": 1.0}, "250 °C": {"prefactor_THz": 4.6, "log10_of_the_rate_per_second": {"r²SCAN": 6.0, "HSE06": 6.1, "DD-PBE0": 6.1, "HISS": 5.7, "HSE06, relaxed": 6.1}, "range_in_decades": 0.4, "H's_rate_over_D's": 1.0}, "400 °C": {"prefactor_THz": 4.9, "log10_of_the_rate_per_second": {"r²SCAN": 7.5, "HSE06": 7.6, "DD-PBE0": 7.6, "HISS": 7.3, "HSE06, relaxed": 7.6}, "range_in_decades": 0.3, "H's_rate_over_D's": 1.0}}}, {"hop": "the proton moves to another O", "saddles_on_the_way": 1, "H_moves_Å": [2.86], "film's_change": {"furthest_move": "O by 0.50 Å", "bonds_broken": "1 In–O", "bonds_made": "1 In–O"}, "saddle": {"its_unstable_mode_moves_most": "H", "hydrogen": [{"nearest_O_Å": 0.978, "next_O_Å": 2.08, "between_those_O_Å": 2.65, "nearest_O's_metals": "Zn at 2.07 Å (4 O), Zn at 2.21 Å (5 O), In at 2.32 Å (6 O), In at 2.64 Å (6 O)", "Bader_charge_e": 0.58}], "atoms_within_3.5_Å_of_the_moving_H_xyz": "H 0.00 0.00 0.00; O 0.48 -0.24 0.82; O 0.73 -0.83 -1.75; Zn 1.26 1.78 0.37; In -1.20 -1.84 0.86; O -2.25 0.20 1.11; In 2.52 -1.04 -0.67; Zn 0.57 0.47 2.76; O -0.57 2.96 0.36; O 3.12 0.83 0.14; O -2.77 -1.77 -0.54", "imaginary_wavenumber_cm⁻¹": 369}, "end": {"hydrogen_is": "a hydroxyl", "hydrogen": [{"nearest_O_Å": 0.972, "next_O_Å": 1.91, "between_those_O_Å": 2.65, "nearest_O's_metals": "In at 2.18 Å (6 O), In at 2.24 Å (6 O), In at 2.31 Å (5 O)", "Bader_charge_e": 0.59}]}, "end_over_the_start_eV": {"r²SCAN": 0.24, "HSE06": 0.28, "DD-PBE0": 0.28, "HISS": 0.31, "HSE06, relaxed": 0.28}, "barrier_eV": {"r²SCAN": 0.87, "HSE06": 0.94, "DD-PBE0": 0.94, "HISS": 1.01, "HSE06, relaxed": 0.94}, "barrier's_range_across_methods": {"eV": 0.14, "percent_of_their_mean": 15}, "zero-point_change_eV": -0.04, "rates": {"100 °C": {"prefactor_THz": 36.0, "log10_of_the_rate_per_second": {"r²SCAN": 1.9, "HSE06": 0.9, "DD-PBE0": 0.9, "HISS": -0.1, "HSE06, relaxed": 0.9}, "range_in_decades": 1.9, "H's_rate_over_D's": 1.4}, "250 °C": {"prefactor_THz": 33.0, "log10_of_the_rate_per_second": {"r²SCAN": 5.2, "HSE06": 4.5, "DD-PBE0": 4.5, "HISS": 3.8, "HSE06, relaxed": 4.5}, "range_in_decades": 1.4, "H's_rate_over_D's": 1.3}, "400 °C": {"prefactor_THz": 32.0, "log10_of_the_rate_per_second": {"r²SCAN": 7.0, "HSE06": 6.5, "DD-PBE0": 6.5, "HISS": 6.0, "HSE06, relaxed": 6.5}, "range_in_decades": 1.1, "H's_rate_over_D's": 1.3}}}, {"hop": "the proton moves to another O", "saddles_on_the_way": 2, "H_moves_Å": [2.63], "film's_change": {"furthest_move": "Zn by 1.39 Å", "move_over_0.5_Å": "2 Zn and 1 O", "bonds_broken": "1 In–O and 2 Zn–O", "bonds_made": "1 In–O and 2 Zn–O"}, "saddle": {"its_unstable_mode_moves_most": "H", "hydrogen": [{"nearest_O_Å": 1.172, "next_O_Å": 1.26, "between_those_O_Å": 2.37, "nearest_O's_metals": "Zn at 2.08 Å (4 O), Sn at 2.11 Å (6 O), In at 2.29 Å (6 O)", "Bader_charge_e": 0.61}], "atoms_within_3.5_Å_of_the_moving_H_xyz": "H 0.00 0.00 0.00; O 0.46 0.31 1.03; O -0.80 -0.61 -0.75; In -1.59 -0.70 1.25; Zn 2.33 -0.53 0.67; O 1.98 -1.20 -1.12; Sn 1.09 2.29 0.66; O 0.74 2.00 -1.55; In 0.41 -2.64 -1.05; Zn 2.05 0.52 -1.97; Zn -0.92 1.71 -2.44; O -0.76 3.03 0.53; O -0.97 -2.98 0.59; O 2.91 1.32 0.47; Sn -2.58 -1.23 -1.76; O -2.46 0.95 2.23", "imaginary_wavenumber_cm⁻¹": 805}, "end": {"hydrogen_is": "a hydroxyl", "hydrogen": [{"nearest_O_Å": 0.971, "next_O_Å": 2.44, "between_those_O_Å": 3.37, "nearest_O's_metals": "Zn at 2.14 Å (4 O), In at 2.23 Å (6 O), Sn at 2.26 Å (6 O)", "Bader_charge_e": 0.58}]}, "end_over_the_start_eV": {"r²SCAN": 0.59, "HSE06": 0.73, "DD-PBE0": 0.73, "HISS": 0.9, "HSE06, relaxed": 0.73}, "barrier_eV": {"r²SCAN": 1.18, "HSE06": 1.24, "DD-PBE0": 1.24, "HISS": 1.33, "HSE06, relaxed": 1.24}, "barrier's_range_across_methods": {"eV": 0.15, "percent_of_their_mean": 12}, "zero-point_change_eV": -0.13, "rates": {"100 °C": {"prefactor_THz": 1600.0, "log10_of_the_rate_per_second": {"r²SCAN": -0.7, "HSE06": -1.5, "DD-PBE0": -1.6, "HISS": -2.8, "HSE06, relaxed": -1.5}, "range_in_decades": 2.1, "H's_rate_over_D's": 4.1}, "250 °C": {"prefactor_THz": 500.0, "log10_of_the_rate_per_second": {"r²SCAN": 3.3, "HSE06": 2.8, "DD-PBE0": 2.7, "HISS": 1.9, "HSE06, relaxed": 2.8}, "range_in_decades": 1.5, "H's_rate_over_D's": 2.7}, "400 °C": {"prefactor_THz": 280.0, "log10_of_the_rate_per_second": {"r²SCAN": 5.6, "HSE06": 5.2, "DD-PBE0": 5.1, "HISS": 4.5, "HSE06, relaxed": 5.2}, "range_in_decades": 1.2, "H's_rate_over_D's": 2.2}}}]}, {"charge": "−1", "start": {"hydrogen_is": "H on metal", "hydrogen": [{"nearest_O_Å": 2.537, "its_metals": "Zn at 1.72 Å (4 O), In at 2.01 Å (5 O)", "Bader_charge_e": -0.47}]}, "search": "22 relaxations at neighbouring places, 13 NEBs and 17 saddles", "ionising": "It can give electrons to the conduction band, as it becomes a hydroxyl. In r²SCAN the lowest such way found has its top 0.85 eV over the start. That is only an upper bound, and has no rate, since the band lies well over its true edge at this k-point.", "hops": [{"hop": "H moves among the metals", "saddles_on_the_way": 1, "H_moves_Å": [3.09], "film's_change": {"furthest_move": "O by 0.80 Å", "move_over_0.5_Å": "1 O"}, "saddle": {"its_unstable_mode_moves_most": "H", "hydrogen": [{"nearest_O_Å": 2.416, "its_metals": "Zn at 1.71 Å (4 O)", "Bader_charge_e": -0.43}], "atoms_within_3.5_Å_of_the_moving_H_xyz": "H 0.00 0.00 0.00; Zn -1.63 -0.01 0.52; O -0.75 0.54 2.23; O 0.70 -1.12 -2.03; Zn 2.30 -0.27 -1.00; In 1.28 0.96 1.96; O -2.13 0.16 -1.51; O 2.31 1.43 0.05; O 2.14 -0.92 1.78; In -0.58 0.52 -2.91; Zn 1.21 2.58 -1.00; In 0.47 -3.16 -1.16; O -3.09 -1.47 0.57", "imaginary_wavenumber_cm⁻¹": 221}, "end": {"hydrogen_is": "H on metal", "hydrogen": [{"nearest_O_Å": 2.478, "its_metals": "Zn at 1.75 Å (4 O), In at 2.03 Å (5 O)", "Bader_charge_e": -0.47}]}, "end_over_the_start_eV": {"r²SCAN": 0.42, "HSE06": 0.35, "DD-PBE0": 0.35, "HISS": 0.29, "HSE06, relaxed": 0.35}, "barrier_eV": {"r²SCAN": 0.82, "HSE06": 0.82, "DD-PBE0": 0.83, "HISS": 0.84, "HSE06, relaxed": 0.81}, "barrier's_range_across_methods": {"eV": 0.04, "percent_of_their_mean": 4}, "zero-point_change_eV": -0.03, "rates": {"100 °C": {"prefactor_THz": 66.0, "log10_of_the_rate_per_second": {"HSE06": 2.7, "DD-PBE0": 2.7, "HISS": 2.4, "HSE06, relaxed": 2.9}, "range_in_decades": 0.5, "H's_rate_over_D's": 1.5}, "250 °C": {"prefactor_THz": 60.0, "log10_of_the_rate_per_second": {"HSE06": 5.8, "DD-PBE0": 5.8, "HISS": 5.6, "HSE06, relaxed": 6.0}, "range_in_decades": 0.3, "H's_rate_over_D's": 1.4}, "400 °C": {"prefactor_THz": 57.0, "log10_of_the_rate_per_second": {"HSE06": 7.6, "DD-PBE0": 7.6, "HISS": 7.4, "HSE06, relaxed": 7.7}, "range_in_decades": 0.3, "H's_rate_over_D's": 1.3}}, "notes": ["At the saddle, in r²SCAN, the highest filled level lies over the conduction edge or within 0.3 eV of it, so in a larger cell the band may take its electrons."]}, {"hop": "H moves among the metals", "saddles_on_the_way": 1, "H_moves_Å": [3.09], "film's_change": {"furthest_move": "O by 0.61 Å", "move_over_0.5_Å": "1 O", "bonds_broken": "1 Zn–O"}, "saddle": {"its_unstable_mode_moves_most": "H", "hydrogen": [{"nearest_O_Å": 2.064, "its_metals": "Zn at 1.62 Å (4 O), In at 1.81 Å (5 O)", "Bader_charge_e": -0.39}], "atoms_within_3.5_Å_of_the_moving_H_xyz": "H 0.00 0.00 0.00; Zn -1.60 0.15 0.17; In 0.89 0.12 -1.58; O 2.01 -0.20 0.42; O -0.77 0.46 2.08; O -1.26 0.25 -1.94; In 1.33 1.00 2.14; O -2.37 -1.51 0.83; Zn -1.23 -1.48 2.44; O -2.69 1.71 -0.04; O 0.76 -3.20 0.30; In 1.99 -2.09 1.61; O 1.28 -1.86 -2.44", "imaginary_wavenumber_cm⁻¹": 521}, "end": {"hydrogen_is": "H on metal", "hydrogen": [{"nearest_O_Å": 2.327, "its_metals": "Zn at 1.69 Å (4 O), In at 1.94 Å (5 O)", "Bader_charge_e": -0.41}]}, "end_over_the_start_eV": {"r²SCAN": 0.8, "HSE06": 0.74, "DD-PBE0": 0.75, "HISS": 0.69, "HSE06, relaxed": 0.75}, "barrier_eV": {"r²SCAN": 1.04, "HSE06": 0.96, "DD-PBE0": 0.97, "HISS": 0.88, "HSE06, relaxed": 0.96}, "barrier's_range_across_methods": {"eV": 0.16, "percent_of_their_mean": 17}, "zero-point_change_eV": 0.06, "rates": {"100 °C": {"prefactor_THz": 0.9, "log10_of_the_rate_per_second": {"HSE06": -1.1, "DD-PBE0": -1.1, "HISS": 0.0, "HSE06, relaxed": -1.1}, "range_in_decades": 1.1, "H's_rate_over_D's": 1.0}, "250 °C": {"prefactor_THz": 1.4, "log10_of_the_rate_per_second": {"HSE06": 2.9, "DD-PBE0": 2.8, "HISS": 3.6, "HSE06, relaxed": 2.9}, "range_in_decades": 0.8, "H's_rate_over_D's": 1.1}, "400 °C": {"prefactor_THz": 1.7, "log10_of_the_rate_per_second": {"HSE06": 5.0, "DD-PBE0": 5.0, "HISS": 5.6, "HSE06, relaxed": 5.0}, "range_in_decades": 0.6, "H's_rate_over_D's": 1.2}}, "notes": ["At the saddle, in r²SCAN, the highest filled level lies over the conduction edge or within 0.3 eV of it, so in a larger cell the band may take its electrons.", "At the end, in r²SCAN, the highest filled level lies over the conduction edge or within 0.3 eV of it, so in a larger cell the band may take its electrons."]}]}], "note_on_the_runs": "A run of rough relaxations has up to four, with the time of all and the steps of the longest.", "run_times": ["rough r²SCAN relaxations of a search, in our DFT code, 10 runs (146 atoms): 158 to 1,143 s each on 4 vCPUs (AMD EPYC, Intel Xeon).", "rough r²SCAN bands, with their saddles and descents, in our DFT code, 33 runs (146 atoms): 143 to 7,490 s each on 4 vCPUs (AMD EPYC, Intel Xeon).", "r²SCAN saddle search and single point, in our DFT code, 6 runs (146 atoms): 230 to 901 s each on 8 vCPUs (AMD EPYC, Intel Xeon).", "single points in HSE06, DD-PBE0, HISS, with the search for lower states, in our DFT code, 9 runs (146 atoms): 506 to 1,236 s each on 16 vCPUs (AMD EPYC, Intel Xeon).", "HSE06 saddle search and single point, in our DFT code, 5 runs (146 atoms): 628 to 838 s each on 16 vCPUs (AMD EPYC).", "r²SCAN relaxation and single point, in our DFT code, 5 runs (146 atoms): 126 to 494 s each on 8 vCPUs (AMD EPYC, Intel Xeon).", "HSE06 relaxation and single point, in our DFT code, 5 runs (146 atoms): 370 to 958 s each on 16 vCPUs (AMD EPYC, Intel Xeon).", "the whole cell's rough r²SCAN force constants, by finite differences, in our DFT code, 4 runs (146 atoms): 132 to 164 s each on one H100.", "the whole cell's rough r²SCAN force constants, by finite differences, in our DFT code, 3 runs (146 atoms): 2,414 to 9,137 s each on 16 vCPUs (AMD EPYC, Intel Xeon).", "single points in HSE06, DD-PBE0, HISS, with the search for lower states, in our DFT code (146 atoms): 1,202 s on 32 vCPUs (AMD EPYC)."]}